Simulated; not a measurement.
{"formula": "Sr2Pt3CuSb4", "space_group": "P-4m2", "property": "optical response and colour of a metal", "method": {"name": "r²SCAN", "program": "dft", "known_error": "In our tests on 21 metals, its reflectance near 633 nm missed the measured one by 4 percentage points in the median, but by 19 to 28 in copper, TiN and AuAl₂, and in an earlier test by 38 in VN."}, "notes": ["The spectrum is that of independent particles, without local fields or spin–orbit coupling. The free electrons' damping isn't calculated, but taken as 0.1 eV. The transitions between bands are smeared by 0.1 eV, and their lifetimes, which would smooth peaks and dips, are left out.", "A reflectance is a flat surface's at normal incidence, and the colour is that of its mirror reflection in daylight. They and ε are means over polarisations. The film is free-standing and has that mean ε, and the sunlight is AM1.5G. The sphere is far smaller than the wavelength, and a value for a range is a mean over photon energy. The dip is the lowest clear local minimum from 390 to 750 nm, and its place is only rough.", "The lowest plasmon is taken as the first energy at which ε₁ rises through zero with an ε₂ under 2, or under 5 if that zero is sharp. The strongest peak of energy loss can lie far higher. Over 8 eV ε₁ often grazes zero, so the plasmon can be many eV wide, and another zero could have counted. Its energy hasn't been tested against measurement."], "values": {"unscreened_plasma_energy_of_free_electrons_eV": 4.11, "least_unscreened_plasma_energy_over_polarisations_eV": 3.24, "polarisation_of_plasmon_and_onset": "across c", "lowest_plasmon_eV": 13.76, "interband_onset_eV": null, "reflectance_percent": {"450 nm": 38, "550 nm": 38, "633 nm": 47, "650 nm": 50}, "permittivity_at_633_nm": {"ε1": -2.5, "ε2": 8.4}, "dip_in_reflectance": {"wavelength_nm": 510, "reflectance_percent": 33}, "interband_ε2": {"0.5 eV": 53, "0.75 eV": 38, "1 eV": 25, "1.25 eV": 22, "1.5 eV": 16, "2 eV": 8.1, "3 eV": 10, "5 eV": 7.6}, "plasmonic_quality_−ε1/ε2_at_633_nm": 0.3, "colour_CIELAB": {"L*": 69, "a*": 8, "b*": 1, "C*": 8}, "sunlight_absorbed_by_an_opaque_piece_percent": 44, "daylight_through_a_10_nm_film_percent": 46, "width_of_hyperbolic_range_eV": 0.0, "absorption_of_a_small_sphere_in_water_um2_per_um3": {"400 to 700 nm": 22, "700 to 1350 nm": 7.5}, "mean_interband_ε2_from_800_to_2500_nm": 28}, "structure": {"cell": {"a": 4.646, "c": 10.754}, "sites": [["Sr", "2g", 0, 0.5, 0.2394], ["Pt", "1a", 0, 0, 0], ["Pt", "2g", 0, 0.5, 0.6259], ["Cu", "1b", 0.5, 0.5, 0], ["Sb", "1c", 0.5, 0.5, 0.5], ["Sb", "1d", 0, 0, 0.5], ["Sb", "2g", 0, 0.5, 0.8725]], "relaxed_in": "r²SCAN", "starting_structure": "a calculated one from the Alexandria database"}, "ground_state": {"method": "r²SCAN", "program": "dft", "energy_above_hull_meV_per_atom": 35, "magnetic_order": "none"}, "notes_on_the_results": {"notes": ["The free electrons' plasma energy is 4.11 eV (4.5 across c and 3.2 along c). The plasmon is given for light polarised across c, where the crystal conducts best. That polarisation's ε₁ first rises through zero at 2.12 eV, but with an ε₂ of 9.2 that is too damped to count as a plasmon. The lowest zero that is sharp, or has little loss, is the plasmon at 13.76 eV.", "Up to 8 eV, the mean ε₂ of the transitions between bands has a local peak of 10 at 3.0 eV. For light polarised across c, the ε₂ of the transitions between bands is already over 1 at 0.3 eV, the lowest energy that is looked at, so no onset is given. A clear window, in which it stays under 1 just above the plasmon, is looked for only where the plasmon lies under 5 eV.", "At 633 nm, depending on the polarisation, it reflects 48% across c and 45% along c, a contrast of 3 points.", "Between 0.5 and 5 eV, a small sphere of it in water absorbs with its most prominent peak at 1.98 eV, where its cross-section for each volume is 25 μm² per μm³ and ε is −1.7 + 8.2i for the polarisation that absorbs most. By 5 eV that cross-section has risen further, to 54. The sphere's plasmon needs ε₁ near −3.5 and a small ε₂.", "From 5.22 eV to 5.89 eV, ε₁ is negative for one polarisation and positive for another, and that is the widest of several such stretches. But to count as hyperbolic it has to be larger in size than ε₂ in both, and no such range is 0.05 eV wide. Within that stretch it comes nearest at 5.65 eV, where ε is 1.2 + 7.5i across c and −1.2 + 7.4i along c."]}, "run_times": {"this_property": ["r²SCAN single point with independent-particle optics (10 atoms, 256 k-points, 128-point k-mesh for the optics, 169 bands, k·p interpolation between the k-points): 2.5 min on 4 vCPUs (AMD EPYC)."]}}